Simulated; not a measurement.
{"material": "amorphous SiO₂/largely crystalline HfO₂ with an oxide layer of 75% Sn and 25% Sc", "family": "dipole layers between amorphous silica and largely crystalline hafnia", "design": {"dopant": "Sc", "codopant": "Sn", "share": 75}, "added_cations_1e14_per_cm2": {"Sc": 1.81, "Sn": 5.44}, "method": "Learned potentials made this structure. NEP89 quenched the two films, and PET-MAD relaxed them, and then, with every mass set to 25 u, melted the middle of the stack at 5000 K, held it at 3200 K for 4.5 ps, cooled it to 1400 K in 9 ps and then to 100 K, and relaxed it. r²SCAN at 500 eV (PAW, Γ point, dipole correction) then relaxed it for up to 12 steps, towards 0.12 eV/Å. Atoms tagged 0 stayed where the potentials put them, and those tagged 2 moved as one body. The undoped stacks' and crystalline oxides' values were calculated beforehand in the DFT code, with the same PAW files. A threshold shift is the vacuum step of a blank, which is the same stack with a layer of HfO₂, less this stack's.", "check_against_measurements": "This method missed its check: for six elements, differences between mean shifts were 0.32 V off, where 0.25 was allowed and predicting no change gives 0.44. That supports a large change's direction, and not its size. The other quantities are unchecked. Measured with Sc alone, in other stacks: −0.05 V for a whole film of its oxide, with fixed charge taken out (Adachi et al., ECS Transactions 11(4), 157, 2007). No measured shift was compared for Sn.", "limits": "There is no silicon channel, gate metal or fixed charge, and the layer was put at the interface by hand. The potentials have no explicit long-range electrostatics. PET-MAD's energies favour large dipoles more than r²SCAN's do, so it probably exaggerates differences between layers. The slab's free faces can set its gap. The melt's height is fixed by an assumed volume for each oxide, which the added thickness mostly repeats.", "note": "This is one small glass. Its step scatters from glass to glass by 0.6 to 1.2 V, depending on the layer, so only the mean of many is a prediction. A state's shares are as the DFT code divides it among the atoms, and another division would give other shares.", "zero_of_the_shifts": "The blank only adds HfO₂ to HfO₂, which should shift nothing, yet its vacuum step lies 0.26 ± 0.05 V from that of the stack with no layer, for an unknown cause. So the zero of these shifts is unsure by about that much, and those from the blank were mostly more negative than the measured ones. This layer's mean shift is negative from the blank and positive from the stack with no layer, so the calculation doesn't show which way it moves a threshold.", "threshold_shift_of_all_cells_V": {"mean": -0.063, "standard_error": 0.071, "cells": 120, "mean_from_the_stack_with_no_layer": 0.221}, "left_out_of_the_mean_because": "the gap was under 0.2 eV", "r2SCAN": {"vacuum_step_hafnia_less_silica_eV": -3.721, "slab_gap_eV": 0.163, "highest_filled_state_shares": {"Si": 0.06, "O": 0.94, "Hf": 0.0, "Sn": 0.0, "Sc": 0.0}, "lowest_empty_state_shares": {"Si": 0.02, "O": 0.57, "Hf": 0.1, "Sn": 0.28, "Sc": 0.02}, "threshold_shift_V": 2.213, "largest_force_left_eV_per_angstrom": 0.274, "dopants": {"Sc": {"effective_coordination_number": 4.9, "oxygen_bond_angstrom": 2.088, "share_of_its_oxygens_on_Si": 0.11, "share_of_its_oxygens_on_Hf": 1.0}, "Sn": {"effective_coordination_number": 5.26, "oxygen_bond_angstrom": 2.049, "share_of_its_oxygens_on_Si": 0.39, "share_of_its_oxygens_on_Hf": 0.75}}, "Si_O_Si_bridges": 40, "oxygens_on_one_Si": 16, "O_O_bonds": 0}, "structure_from_the_learned_potentials": {"cell_angstrom": [10.5, 10.5, 29.0], "elements": "Si O O O O O O Si O Si O O Si O Si Si O O O O O O O Si O Si Si Si O Si O O Si O Si O O O Si Si O O O O O O Si Si O O O O O O Si Si O O O O O Si Si O O O O Si O Si O Si O Hf Hf O Hf Hf Hf O O Hf Hf O O Hf Hf O Hf O O O O O O O Hf O Hf Hf O O O Hf O O O O O O Hf O O Hf O O O Hf O O O Hf O O O Hf O Hf O O O O O O O Hf Hf O Hf Hf O O O O Sn O O Sn Sc O Sn Sn O O O O O Sc O O Sn O O O O Sn O", "tags": "00010101010100010110011010101001110000010110100111100011001011001011111012222121222122121121212221111221221122111111122222211221112121211221211111111111111111111111111", "positions_angstrom": [[4.192, 7.309, 6.27], [10.113, 2.678, 6.946], [5.676, 0.878, 5.148], [3.808, 4.163, 11.256], [7.445, 2.252, 6.654], [3.842, 6.142, 12.943], [2.158, 2.069, 6.425], [4.962, 9.4, 11.375], [2.629, 6.923, 6.043], [9.124, 4.531, 14.053], [1.363, 6.406, 8.371], [2.27, 6.41, 10.818], [7.486, 5.762, 8.604], [6.693, 7.176, 8.491], [5.198, 10.013, 5.967], [7.607, 0.199, 11.989], [8.448, 8.192, 6.404], [7.75, 5.27, 10.121], [0.522, 8.393, 9.958], [10.499, 6.681, 6.003], [5.989, 3.708, 5.28], [1.972, 2.253, 11.044], [0.367, 0.798, 9.448], [3.377, 1.341, 7.22], [8.97, 2.852, 14.367], [1.363, 6.176, 6.743], [7.4, 2.227, 14.033], [5.959, 2.256, 6.03], [3.474, 10.033, 11.726], [1.162, 3.162, 7.106], [6.44, 9.789, 6.988], [8.931, 9.841, 15.88], [0.959, 6.877, 9.9], [8.897, 0.145, 11.043], [8.837, 1.728, 7.251], [5.156, 6.067, 5.911], [8.263, 9.516, 8.807], [6.666, 4.734, 7.65], [5.213, 7.354, 9.108], [8.824, 5.753, 11.26], [4.788, 8.552, 5.364], [3.991, 1.806, 12.7], [4.821, 6.207, 10.203], [4.737, 2.256, 7.13], [6.157, 10.48, 11.321], [1.644, 3.34, 8.662], [6.424, 5.077, 6.056], [3.138, 0.43, 13.055], [3.614, 9.882, 14.248], [4.244, 8.54, 16.264], [7.493, 1.716, 12.539], [8.926, 6.031, 7.921], [8.643, 1.626, 8.858], [3.774, 10.405, 6.636], [3.074, 2.964, 12.006], [10.168, 8.835, 15.733], [4.245, 7.67, 7.868], [7.83, 5.786, 5.556], [5.006, 8.724, 9.941], [1.404, 4.589, 6.42], [1.113, 9.5, 15.556], [9.27, 0.252, 9.503], [8.938, 6.659, 6.41], [8.978, 0.225, 6.638], [8.171, 7.043, 12.006], [2.813, 1.052, 8.718], [10.253, 5.942, 10.562], [1.627, 1.846, 9.493], [8.973, 4.636, 12.454], [3.668, 5.798, 11.297], [7.945, 9.728, 13.202], [8.029, 9.513, 7.196], [0.977, 4.446, 20.199], [9.665, 1.575, 23.425], [4.417, 9.408, 22.324], [0.918, 7.969, 23.849], [6.166, 1.573, 23.426], [9.586, 8.507, 19.12], [9.665, 6.824, 23.424], [1.008, 1.749, 19.762], [2.667, 8.292, 22.032], [7.915, 9.411, 22.327], [2.667, 6.821, 23.421], [2.38, 1.287, 17.724], [0.913, 5.528, 23.791], [0.916, 4.158, 22.323], [9.579, 1.025, 19.897], [7.911, 5.531, 23.798], [0.944, 2.93, 18.003], [4.562, 6.935, 19.781], [7.917, 2.723, 23.851], [7.169, 0.642, 17.748], [6.166, 3.044, 22.036], [0.671, 9.636, 20.201], [7.917, 7.972, 23.852], [4.416, 7.969, 23.85], [7.915, 4.161, 22.326], [4.666, 3.704, 16.01], [4.582, 7.769, 14.303], [4.044, 2.484, 17.415], [7.648, 1.666, 20.105], [2.666, 3.041, 22.03], [4.414, 2.72, 23.85], [2.323, 0.168, 19.611], [7.911, 0.282, 23.8], [9.654, 0.322, 21.84], [0.135, 1.952, 16.333], [2.691, 6.555, 18.111], [0.919, 2.72, 23.849], [2.662, 0.317, 21.839], [2.932, 5.349, 19.724], [8.081, 9.606, 20.174], [4.294, 9.944, 20.026], [0.892, 2.71, 14.598], [2.473, 9.332, 18.113], [0.123, 4.931, 17.719], [7.856, 4.448, 20.149], [0.917, 9.408, 22.323], [9.665, 8.296, 22.036], [6.161, 0.32, 21.84], [0.913, 0.278, 23.793], [4.416, 4.158, 22.323], [2.663, 5.567, 21.838], [4.532, 0.704, 16.481], [8.105, 5.54, 14.876], [6.166, 6.821, 23.425], [6.16, 5.57, 21.838], [6.281, 0.106, 19.545], [0.306, 7.042, 19.624], [8.192, 6.922, 19.373], [4.417, 0.278, 23.795], [5.138, 5.959, 15.124], [6.167, 8.294, 22.036], [4.635, 4.474, 20.247], [9.654, 5.571, 21.839], [6.289, 5.972, 19.768], [9.765, 5.409, 19.661], [9.666, 3.045, 22.036], [2.666, 1.572, 23.423], [8.726, 1.217, 16.632], [4.416, 5.527, 23.794], [2.365, 6.43, 15.265], [6.001, 9.032, 18.209], [7.642, 3.159, 16.784], [7.204, 3.087, 18.739], [5.377, 2.094, 18.858], [2.794, 3.751, 18.473], [1.186, 6.356, 16.834], [4.132, 8.235, 18.344], [1.748, 1.071, 13.688], [2.861, 10.084, 16.211], [3.433, 4.808, 14.711], [10.303, 7.869, 17.128], [9.427, 2.693, 18.611], [2.17, 3.428, 15.959], [6.301, 4.972, 18.006], [7.211, 1.078, 15.168], [6.177, 9.899, 16.329], [2.38, 3.688, 13.348], [9.826, 7.777, 14.563], [6.51, 4.616, 15.834], [5.3, 8.356, 12.579], [6.488, 8.239, 14.995], [9.695, 10.453, 18.236], [6.468, 3.512, 14.143], [8.024, 7.879, 13.743], [0.141, 4.628, 14.574]]}, "structure_after_r2SCAN": {"cell_angstrom": [10.5, 10.5, 29.0], "elements": "Si O O O O O O Si O Si O O Si O Si Si O O O O O O O Si O Si Si Si O Si O O Si O Si O O O Si Si O O O O O O Si Si O O O O O O Si Si O O O O O Si Si O O O O Si O Si O Si O Hf Hf O Hf Hf Hf O O Hf Hf O O Hf Hf O Hf O O O O O O O Hf O Hf Hf O O O Hf O O O O O O Hf O O Hf O O O Hf O O O Hf O O O Hf O Hf O O O O O O O Hf Hf O Hf Hf O O O O Sn O O Sn Sc O Sn Sn O O O O O Sc O O Sn O O O O Sn O", "tags": "00010101010100010110011010101001110000010110100111100011001011001011111012222121222122121121212221111221221122111111122222211221112121211221211111111111111111111111111", "positions_angstrom": [[4.192, 7.309, 6.27], [10.113, 2.678, 6.946], [5.676, 0.878, 5.148], [3.71, 4.165, 11.12], [7.445, 2.252, 6.654], [3.922, 6.075, 12.824], [2.158, 2.069, 6.425], [4.905, 9.545, 11.254], [2.629, 6.923, 6.043], [9.165, 4.937, 14.14], [1.363, 6.406, 8.371], [2.276, 6.546, 10.788], [7.486, 5.762, 8.604], [6.693, 7.176, 8.491], [5.198, 10.013, 5.967], [7.517, 0.415, 11.816], [8.448, 8.192, 6.404], [7.782, 5.312, 10.138], [0.582, 8.579, 9.868], [10.499, 6.681, 6.003], [5.989, 3.708, 5.28], [1.902, 2.216, 11.021], [0.354, 0.802, 9.413], [3.377, 1.341, 7.22], [9.196, 3.214, 14.038], [1.363, 6.176, 6.743], [7.65, 2.49, 13.774], [5.959, 2.256, 6.03], [3.409, 10.172, 11.576], [1.162, 3.162, 7.106], [6.44, 9.789, 6.988], [8.662, 9.605, 15.847], [0.962, 7.078, 9.825], [8.865, 0.119, 11.014], [8.837, 1.728, 7.251], [5.156, 6.067, 5.911], [8.263, 9.516, 8.807], [6.666, 4.734, 7.65], [5.213, 7.354, 9.108], [8.813, 6.064, 11.164], [4.788, 8.552, 5.364], [3.888, 1.88, 12.709], [4.838, 6.195, 10.171], [4.737, 2.256, 7.13], [6.046, 10.697, 11.189], [1.644, 3.34, 8.662], [6.424, 5.077, 6.056], [3.011, 0.482, 12.931], [3.374, 9.835, 14.071], [4.156, 8.492, 16.037], [7.595, 1.969, 12.278], [8.926, 6.031, 7.921], [8.643, 1.626, 8.858], [3.774, 10.405, 6.636], [2.99, 2.996, 11.911], [9.996, 8.725, 15.547], [4.245, 7.67, 7.868], [7.83, 5.786, 5.556], [5.026, 8.754, 9.898], [1.404, 4.589, 6.42], [0.872, 9.55, 15.459], [9.29, 0.22, 9.472], [8.938, 6.659, 6.41], [8.978, 0.225, 6.638], [8.002, 7.413, 11.642], [2.813, 1.052, 8.718], [10.26, 6.146, 10.53], [1.601, 1.832, 9.447], [8.994, 5.277, 12.602], [3.625, 5.807, 11.176], [7.645, 10.025, 13.145], [8.029, 9.513, 7.196], [0.932, 4.313, 19.996], [9.635, 1.445, 23.21], [4.387, 9.278, 22.109], [0.888, 7.839, 23.633], [6.136, 1.443, 23.21], [9.534, 8.326, 18.81], [9.635, 6.694, 23.208], [0.987, 1.602, 19.539], [2.637, 8.162, 21.816], [7.884, 9.281, 22.112], [2.636, 6.691, 23.206], [2.325, 1.175, 17.425], [0.882, 5.399, 23.575], [0.886, 4.028, 22.107], [9.562, 0.832, 19.676], [7.881, 5.401, 23.582], [0.899, 2.815, 17.811], [4.456, 6.784, 19.522], [7.887, 2.593, 23.636], [7.084, 0.509, 17.533], [6.136, 2.914, 21.82], [0.654, 9.514, 19.997], [7.887, 7.842, 23.636], [4.385, 7.84, 23.634], [7.884, 4.031, 22.11], [4.646, 3.538, 15.724], [4.473, 7.718, 14.122], [4.041, 2.343, 17.17], [7.612, 1.497, 19.905], [2.636, 2.911, 21.815], [4.384, 2.59, 23.634], [2.293, 0.033, 19.399], [7.881, 0.152, 23.584], [9.624, 0.192, 21.625], [0.067, 1.936, 16.093], [2.536, 6.311, 17.794], [0.888, 2.59, 23.634], [2.631, 0.187, 21.624], [2.866, 5.186, 19.459], [8.059, 9.454, 19.942], [4.259, 9.822, 19.853], [0.794, 2.798, 14.42], [2.414, 9.212, 17.908], [0.041, 4.766, 17.589], [7.814, 4.313, 19.937], [0.886, 9.278, 22.108], [9.634, 8.166, 21.821], [6.131, 0.191, 21.624], [0.882, 0.149, 23.577], [4.386, 4.029, 22.107], [2.632, 5.437, 21.623], [4.502, 0.569, 16.267], [8.118, 5.62, 15.164], [6.136, 6.691, 23.209], [6.13, 5.44, 21.622], [6.228, -0.058, 19.327], [0.245, 6.944, 19.45], [8.14, 6.774, 19.091], [4.386, 0.148, 23.58], [5.091, 5.937, 15.104], [6.137, 8.164, 21.821], [4.6, 4.35, 20.045], [9.623, 5.441, 21.623], [6.2, 5.859, 19.556], [9.719, 5.305, 19.439], [9.635, 2.915, 21.821], [2.636, 1.442, 23.207], [8.714, 1.109, 16.505], [4.385, 5.398, 23.579], [2.44, 6.476, 15.013], [5.907, 8.839, 18.015], [7.595, 3.089, 16.694], [7.129, 2.932, 18.593], [5.308, 1.944, 18.671], [2.787, 3.534, 18.319], [1.054, 6.027, 16.374], [3.99, 8.005, 18.023], [1.635, 1.149, 13.609], [2.713, 10.02, 16.012], [3.465, 4.802, 14.544], [10.23, 7.626, 16.823], [9.381, 2.438, 18.378], [2.05, 3.565, 15.827], [6.149, 4.848, 17.842], [7.596, 1.319, 14.88], [6.146, 9.688, 16.189], [2.257, 3.78, 13.213], [9.654, 7.849, 14.229], [6.48, 4.593, 15.754], [5.206, 8.508, 12.484], [6.399, 8.176, 14.777], [9.717, 10.275, 18.019], [6.636, 3.701, 13.973], [7.868, 8.156, 13.41], [0.166, 4.997, 14.782]]}, "run_times": ["melt and quench of 2 cells with the learned potential PET-MAD, 64 runs (167 atoms): 2,119 to 5,516 s each on 4 vCPUs (AMD EPYC, Intel Xeon).", "r²SCAN relaxation, 127 runs (167 atoms): 116 to 1,240 s each on 16 vCPUs (AMD EPYC, Intel Xeon).", "HSE06 single point, 4 runs (167 atoms): 439 to 842 s each on 16 vCPUs (AMD EPYC, Intel Xeon)."]}